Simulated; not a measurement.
{"formula": "ScCo2IrB", "space_group": "P4/mmm", "property": "electric field gradients and quadrupole couplings", "method": {"name": "r²SCAN", "program": "dft", "known_error": "These runs use the DFT code's usual PAW data, as the ground state did."}, "notes": ["The gradients are for atoms at rest. Vzz is the tensor's principal value of largest size. A coupling is the size of eQVzz/h, for the isotope's tabulated quadrupole moment Q (Stone, IAEA, INDC(NDS)-0833, 2021).", "Spin–orbit coupling is left out, which can move the gradients at and beside Ir. In our tests it moved some heavy elements' by next to nothing, and Bi's in Bi₂Se₃ by over half.", "The gradients are those of the magnetic state, whose order, uneven filling of the orbitals or slight distortion can give a site a gradient or an asymmetry that the structure's symmetry forbids. Where it makes a site's atoms differ, the largest is given. An NQR line leaves out the hyperfine field of that order, which would split it.", "The remaining notes are on the crystal's structure and ground state.", "r²SCAN puts the magnetic metals Cr, Fe and Co too low in energy beside many of their compounds, so one that has been made can seem unstable, most of all where that element is among its competing phases.", "r²SCAN can give a metal moments that are too large, or that the real one lacks, and can choose the wrong order."], "caution": "Some of these results are doubtful; see the notes after them.", "structure": {"cell": {"a": 3.926, "c": 4.059}, "sites": [["Sc", "1a", 0, 0, 0], ["Co", "2e", 0, 0.5, 0.5], ["Ir", "1c", 0.5, 0.5, 0], ["B", "1d", 0.5, 0.5, 0.5]], "relaxed_in": "r²SCAN", "starting_structure": "a calculated one from the Alexandria database"}, "values": {"sites": {"Sc": {"Vzz_1e21_V_per_m2": 2.64, "asymmetry": 0.0, "isotope": "45Sc", "quadrupole_coupling_size_MHz": 14.0, "highest_NQR_line_MHz": 3.01}, "Co": {"Vzz_1e21_V_per_m2": -5.48, "asymmetry": 0.19, "isotope": "59Co", "quadrupole_coupling_size_MHz": 55.7, "highest_NQR_line_MHz": 11.9}, "Ir": {"Vzz_1e21_V_per_m2": -25.6, "asymmetry": 0.0, "Vzz_axis": "along c (towards a neighbouring B)", "isotope": "191Ir", "quadrupole_coupling_size_MHz": 506, "highest_NQR_line_MHz": 253}, "B": {"Vzz_1e21_V_per_m2": -0.31, "asymmetry": 0.0, "isotope": "11B", "quadrupole_coupling_size_MHz": 0.308, "highest_NQR_line_MHz": 0.154}}}, "ground_state": {"method": "r²SCAN", "program": "dft", "energy_above_hull_meV_per_atom": 111, "magnetic_order": "antiferromagnetic"}, "notes_on_the_results": {"notes": ["By Löwdin's projections in the DFT code, Ir's d orbitals hold 8.00 electrons, and dxy + dx²−y² − (dxz + dyz)/2 − dz² is +0.38, with z along the axis of Vzz. These counts move charge from anions to cations, so they compare only between sites with like neighbours, and to about 0.03 electron. A positive imbalance makes Vzz more positive, but uneven p orbitals, which aren't counted, often outweigh it.", "The gradient at Ir is less sure than the known error says.", "At Sc, Co and B, a coarser mesh of k-points may change the gradient by up to a quarter, or by 0.04 × 10²¹ V/m² where it is small."]}, "run_times": {"this_property": ["r²SCAN single point with electric field gradients (10 atoms, 3,150 k-points, spin-polarised): 80 s on 16 vCPUs (Intel Xeon).", "r²SCAN single point with electric field gradients on a coarser k-mesh as a check (10 atoms, 1,440 k-points, spin-polarised): 4.2 min on 4 vCPUs (Intel Xeon).", "r²SCAN single point (10 atoms, 726 k-points, spin-polarised): 81 s on 4 vCPUs (Intel Xeon).", "Together these used 44 vCPU-minutes."]}}